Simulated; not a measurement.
{"title": "The residual resistivity of CoSi2 (fluorite) with Sn on sites of Si, 12.1 for each 100 of all its sites, which is 18% of its Si sites", "composition, at.%": {"Co": 33.3, "Si": 54.6, "Sn": 12.1}, "the perfect crystal": "CoSi2 (fluorite), Fm-3m (225)", "series": ["The residual resistivity of CoSi2 (fluorite) with Sn on sites of Si", "The residual resistivity of CoSi2 (fluorite) with defects, about 12 for each 100 of all the crystal's sites", "The residual resistivity of silicides with Sn on sites of Si, about 12 for each 100 of all the crystal's sites"], "method": "The Kubo–Greenwood formula, summed by our own script on the levels and velocities of plane-wave PAW DFT in VASP 6.6.1, in r²SCAN, PBEsol and LDA, all on structures that PBEsol relaxed at 400 eV on 2×2×2 k-points. Each method has one self-consistent run on each cell, on 8 other inequivalent k-points, at 400 eV, with a Gaussian smearing of 0.1 eV and the PBE PAW datasets Si, Co and Sn. These cells have no spin, since PBEsol, begun with parallel moments, had kept none over 0.15 μB by the end of its relaxation, though its iterations can lose weak ones. A periodic cell conducts perfectly by itself, so each one's conductivity, as a mean over directions, was summed with an added scattering rate η of 0.1 to 0.5 eV (a Lorentzian's half width), and fitted to 1/(ρ + aη) + cη. The result is the cells' mean ρ, and the extrapolation is our own. The atoms are at rest, so it leaves out phonons, as well as grain boundaries, surfaces, spin–orbit coupling and localisation beyond the cell.", "structures found by": "Three supercells of different shapes each had 69 Co and 138 Si sites. In each, 25 random Si atoms were replaced by Sn. Each cell was shaken and relaxed on the learned potential PET-MAD, and PBEsol then relaxed its atoms and its cell. The disorder is frozen in, and wasn't annealed. We didn't calculate whether the crystal would hold so much, or would hold it in this form, so a real film may instead have other defects, clusters or a second phase.", "our tests": "We compared about 680 of our results with about 3 defects for each 100 sites, in PBEsol, with the dilute limit by another method and program, which they needn't match exactly. In hosts with ample carriers, about 530 defects with no spin gave a median of 0.99 times that limit, with four fifths between 0.78 and 1.22 times, and all between 0.3 and 2.5. Another 70 weak scatterers, whose limit is under 5 µΩ·cm, gave 0.8 to 2.3 times, and 34 that were run with spin 0.2 to 1.9. In semimetals and other hosts with few carriers, 46 gave 0.1 to 3.3 times. That leaves out the cases that we call unresolved and ten whose guests lay in another place, and no larger amount was compared. The functionals share these errors, so their spread is no bound on them.", "lab check": "This method narrowly passed its lab check on crystals. r²SCAN (or PBEsol, for three with moments) was off by a factor of 1.32 on average, where our limit for passing is 1.35, against the measured residual resistivities of 21 crystals with 2 to 26% of vacancies or solutes. It gave 0.6 to 1.3 times the measured value, but 3.5 times for one nitride whose perfect crystal is unstable. It put in the right order all ten pairs that differ only in amount, and whose measured values differ by over 20%. None had interstitials or exchanged atoms, and none was of NiAl, TiN, Ru, Mo, Rh or Ir.", "doubts": ["Some of these results are doubtful; see the notes after them."], "results": {"r²SCAN": {"the residual resistivity, in µΩ·cm": 26.2, "the same from each cell alone, µΩ·cm": [18.6, 33.8, 26.2], "the same from η of 0.2 to 0.6 eV, µΩ·cm": 28.5, "the same for the perfect crystal, which should give zero, µΩ·cm": 0.3, "states at the Fermi level, per eV and atom": 0.34, "the perfect crystal's states there": 0.31}, "PBEsol": {"the residual resistivity, in µΩ·cm": 24.9, "the same from each cell alone, µΩ·cm": [17.7, 32.1, 25.0], "the same from η of 0.2 to 0.6 eV, µΩ·cm": 27.2, "the same for the perfect crystal, which should give zero, µΩ·cm": 0.4, "states at the Fermi level, per eV and atom": 0.36, "the perfect crystal's states there": 0.34}, "LDA": {"the residual resistivity, in µΩ·cm": 24.6, "the same from each cell alone, µΩ·cm": [17.4, 31.8, 24.5], "the same from η of 0.2 to 0.6 eV, µΩ·cm": 26.8, "the same for the perfect crystal, which should give zero, µΩ·cm": 0.4, "states at the Fermi level, per eV and atom": 0.36, "the perfect crystal's states there": 0.34}}, "the methods' range, as % of their mean": 6, "the resistivity over the number of defects for each 100 of all the sites, µΩ·cm": {"r²SCAN": 2.2, "PBEsol": 2.1, "LDA": 2.0}, "each element's rough share of the states at the Fermi level within the atoms' spheres, in r²SCAN, %": {"Co": 74, "Si": 16, "Sn": 10}, "the relaxed cells, in PBEsol": {"density, g/cm³": 5.97, "the perfect crystal's density, g/cm³": 5.09, "swelling over the perfect crystal with as many sites, % by volume (unsure by 0.5 points or more)": 9.6, "the largest principal strain of any cell against the perfect crystal, at equal volumes, % (unsure by up to 2 points)": 0.7, "rms move of the atoms from their sites, Å": 0.17, "shortest and typical distance from an atom of the first element to the nearest of the second, Å": {"Sn–Sn": [2.77, 2.9], "Sn–Co": [2.38, 2.45], "Sn–Si": [2.66, 2.74], "Co–Co": [2.83, 3.67], "Co–Si": [2.16, 2.27], "Si–Si": [2.46, 2.61]}}, "the first cell": {"vectors, Å": [[5.482, -8.267, 8.256], [-10.942, -8.239, -2.739], [8.169, -8.204, -10.909]], "atoms, Å": [["Si", 1.35, -15.03, -9.61], ["Si", 4.07, -12.29, -6.83], ["Si", 3.97, -12.39, -9.51], ["Si", 6.71, -9.56, -6.82], ["Si", 6.88, -9.49, -9.49], ["Si", -1.37, -15.0, -9.56], ["Si", 1.36, -17.85, -6.83], ["Si", 4.0, -14.97, -3.95], ["Si", 6.79, -12.44, -4.17], ["Si", 6.74, -12.33, -6.8], ["Si", -1.27, -17.83, -6.8], ["Si", 6.79, -15.15, -1.21], ["Si", 6.73, -15.12, -4.14], ["Si", 9.63, -12.48, -1.2], ["Si", 9.55, -12.34, -4.22], ["Si", 1.36, -17.85, -4.09], ["Si", 6.76, -17.85, -1.19], ["Si", 4.12, -6.86, -6.74], ["Si", 9.54, -15.07, -1.16], ["Si", 1.31, -20.72, -1.26], ["Si", 1.37, -20.6, -3.97], ["Si", 4.16, -17.76, -1.2], ["Si", 1.34, -9.55, -6.8], ["Si", -1.43, -15.02, -6.76], ["Si", 1.3, -12.24, -6.84], ["Si", 4.03, -9.52, -4.1], ["Si", 4.06, -9.57, -6.75], ["Si", -4.13, -14.99, -6.75], ["Si", -4.09, -15.06, -9.55], ["Si", -1.38, -12.33, -6.74], ["Si", 1.3, -15.11, -3.96], ["Si", 4.18, -12.3, -4.1], ["Si", 6.63, -9.46, -1.27], ["Si", -1.38, -15.01, -4.11], ["Si", 4.07, -15.11, 1.46], ["Si", 4.12, -15.15, -1.23], ["Si", 6.84, -12.49, 1.55], ["Si", -1.33, -17.98, -1.12], ["Si", 1.35, -15.03, -1.28], ["Si", 1.33, -6.88, -6.78], ["Si", -6.78, -12.42, -6.85], ["Si", 9.58, -12.47, 1.51], ["Si", -4.08, -9.54, -6.71], ["Si", -4.1, -12.35, -6.81], ["Si", -1.37, -9.53, -4.12], ["Si", -1.4, -9.52, -6.78], ["Si", 1.32, -6.87, -4.14], ["Si", -1.43, -12.29, -4.14], ["Si", 1.33, -9.53, -1.37], ["Si", 1.34, -9.48, -4.12], ["Si", 4.02, -6.9, -1.33], ["Si", 4.08, -6.87, -4.11], ["Si", -4.06, -12.3, -4.13], ["Si", 1.36, -12.43, 1.41], ["Si", 1.31, -12.37, -1.23], ["Si", 3.94, -9.62, 1.37], ["Si", 4.06, -9.5, -1.29], ["Si", -4.16, -15.01, -4.16], ["Si", -1.19, -12.08, -1.56], ["Si", 1.35, -15.15, 1.49], ["Si", 4.11, -12.48, 4.1], ["Si", 4.09, -12.42, 1.48], ["Si", 6.92, -9.79, 4.31], ["Si", -1.41, -15.25, 1.63], ["Si", 1.35, -4.22, -4.09], ["Si", -6.76, -9.56, -4.1], ["Si", -1.35, -17.94, 1.52], ["Si", -4.1, -6.86, -4.16], ["Si", -4.08, -9.58, -4.1], ["Si", -1.32, -6.89, -1.43], ["Si", -1.36, -6.87, -4.11], ["Si", 1.28, -4.28, -1.45], ["Si", -1.33, -9.56, 1.38], ["Si", -1.33, -9.52, -1.39], ["Si", 1.35, -6.93, 1.37], ["Si", 1.38, -6.94, -1.42], ["Si", -6.79, -12.29, -1.29], ["Si", -4.09, -9.57, -1.38], ["Si", 1.28, -9.7, 4.04], ["Si", 1.37, -9.65, 1.36], ["Si", 4.07, -6.84, 4.07], ["Si", 3.97, -6.91, 1.38], ["Si", -4.2, -12.11, 1.5], ["Si", -1.36, -15.17, 4.19], ["Si", -4.14, -4.08, -1.47], ["Si", 1.37, -12.44, 4.12], ["Si", 4.22, -9.78, 6.98], ["Si", -3.99, -15.18, 4.19], ["Si", -4.21, -15.52, 1.59], ["Si", -1.37, -12.38, 4.17], ["Si", -9.58, -9.7, -4.05], ["Si", -6.87, -6.8, -1.42], ["Si", -6.79, -9.51, -1.35], ["Si", 4.05, -15.08, -9.54], ["Si", -1.37, -4.21, -1.48], ["Si", -9.5, -9.5, -1.39], ["Si", -4.04, -9.58, 1.36], ["Si", 6.91, -15.08, -6.89], ["Si", -1.34, -6.95, 1.36], ["Si", 9.54, -12.37, -6.79], ["Si", 1.35, -17.77, -9.59], ["Si", -3.98, -12.36, 4.12], ["Si", 6.96, -17.9, -4.09], ["Si", -1.24, -9.68, 4.05], ["Si", 1.37, -6.86, 4.0], ["Si", -6.78, -12.35, 1.29], ["Si", 4.01, -17.9, -6.85], ["Si", 6.83, -20.59, -4.07], ["Si", 9.52, -17.91, -4.19], ["Si", 12.29, -15.13, -1.23], ["Si", 4.09, -20.65, -4.13], ["Si", -1.39, -15.05, -12.32], ["Si", 1.39, -12.3, -9.49], ["Co", 0.04, -16.3, -10.98], ["Co", 2.63, -13.6, -10.88], ["Co", 5.38, -10.97, -11.15], ["Co", 0.02, -19.22, -8.24], ["Co", 2.7, -16.55, -8.29], ["Co", 5.42, -13.73, -8.21], ["Co", 8.05, -10.91, -8.1], ["Co", 2.73, -19.2, -5.38], ["Co", 5.72, -16.58, -5.52], ["Co", 8.12, -13.66, -5.57], ["Co", 5.66, -19.19, -2.66], ["Co", 7.95, -16.46, -2.61], ["Co", 10.91, -13.75, -2.49], ["Co", -2.79, -13.75, -11.01], ["Co", -2.74, -16.24, -8.13], ["Co", -0.04, -13.65, -8.18], ["Co", 2.67, -10.97, -8.09], ["Co", 5.49, -8.15, -8.1], ["Co", -0.01, -16.48, -5.39], ["Co", 2.81, -13.63, -5.37], ["Co", 5.38, -10.98, -5.48], ["Co", -0.02, -19.41, -2.57], ["Co", 2.73, -16.32, -2.64], ["Co", 5.49, -13.84, -2.76], ["Co", 8.34, -11.17, -2.85], ["Co", 5.45, -16.45, 0.15], ["Co", 8.22, -13.83, 0.23], ["Co", -5.45, -13.76, -8.15], ["Co", -2.73, -10.94, -7.99], ["Co", -2.74, -13.68, -5.42], ["Co", -0.09, -10.85, -5.51], ["Co", 2.71, -8.2, -5.47], ["Co", -2.83, -16.37, -2.85], ["Co", -0.06, -13.69, -2.66], ["Co", 2.74, -10.73, -2.71], ["Co", 5.36, -8.14, -2.67], ["Co", -0.05, -16.51, 0.27], ["Co", 2.65, -13.83, 0.14], ["Co", 5.33, -10.93, 0.11], ["Co", 5.45, -13.78, 2.79], ["Co", 8.28, -11.14, 2.93], ["Co", -5.37, -10.94, -5.5], ["Co", -2.73, -8.19, -5.42], ["Co", -5.58, -13.75, -2.76], ["Co", -2.67, -10.86, -2.79], ["Co", -0.02, -8.21, -2.77], ["Co", 2.66, -5.61, -2.81], ["Co", -3.1, -13.91, 0.58], ["Co", 0.05, -10.89, -0.06], ["Co", 2.67, -8.22, 0.03], ["Co", -2.74, -16.64, 2.89], ["Co", -0.01, -13.82, 2.85], ["Co", 2.62, -11.11, 2.69], ["Co", 5.31, -8.3, 2.84], ["Co", 5.56, -11.14, 5.6], ["Co", -8.12, -10.78, -2.67], ["Co", -5.49, -8.26, -2.8], ["Co", -2.7, -5.46, -2.84], ["Co", -5.5, -10.85, 0.04], ["Co", -2.65, -8.3, 0.04], ["Co", 0.02, -5.67, -0.11], ["Co", -5.21, -13.78, 2.58], ["Co", -2.74, -10.89, 2.82], ["Co", 0.05, -8.27, 2.71], ["Co", 2.82, -5.52, 2.79], ["Co", -2.71, -13.75, 5.47], ["Co", 0.01, -11.08, 5.43], ["Co", 2.56, -8.28, 5.36], ["Co", -10.87, -8.31, -2.69], ["Sn", 4.17, -15.16, -6.74], ["Sn", -1.41, -17.74, -9.55], ["Sn", 1.33, -15.05, -6.79], ["Sn", 4.17, -17.78, -4.02], ["Sn", -1.42, -12.25, -9.6], ["Sn", 1.34, -12.25, -4.05], ["Sn", 3.99, -12.37, -1.35], ["Sn", 6.85, -9.59, -4.04], ["Sn", 1.38, -17.85, -1.27], ["Sn", 6.89, -12.34, -1.27], ["Sn", -1.41, -17.94, -3.99], ["Sn", -1.44, -15.03, -1.16], ["Sn", -4.26, -15.12, -1.28], ["Sn", 6.88, -9.72, 1.5], ["Sn", -3.99, -12.32, -1.29], ["Sn", -6.92, -12.32, -4.14], ["Sn", -1.37, -12.37, 1.34], ["Sn", 4.05, -9.79, 4.21], ["Sn", -4.08, -6.84, -1.36], ["Sn", -1.44, -4.11, 1.26], ["Sn", 1.41, -4.1, 1.34], ["Sn", 9.42, -15.08, -4.01], ["Sn", 1.4, -20.63, -6.81], ["Sn", 4.08, -9.58, -9.58], ["Sn", 12.35, -15.22, -4.11]]}, "notes_on_the_results": {"doubts": ["In r²SCAN, PBEsol and LDA the cells differ so much that the value is over 15% unsure."]}, "run_times": ["relaxations with the learned potential PET-MAD, and not DFT, 4 runs (207 atoms): 32 to 48 s each on 4 vCPUs (AMD EPYC, Intel Xeon).", "PBEsol test for moments, in VASP, 4 runs (207 atoms): 1,625 to 2,613 s each on 32 vCPUs (AMD EPYC).", "PBEsol relaxation, in VASP, 5 runs (207 atoms): 724 to 5,041 s each on 32 vCPUs (AMD EPYC, Intel Xeon).", "r²SCAN single point with optical matrix elements, in VASP, 6 runs (207 atoms): 1,661 to 3,773 s each on 32 vCPUs (AMD EPYC, Intel Xeon).", "PBEsol single point with optical matrix elements, in VASP, 6 runs (207 atoms): 1,045 to 3,394 s each on 32 vCPUs (AMD EPYC, Intel Xeon).", "LDA single point with optical matrix elements, in VASP, 6 runs (207 atoms): 1,240 to 3,124 s each on 32 vCPUs (AMD EPYC, Intel Xeon)."]}